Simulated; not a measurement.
{"material": "PtGa₂ on SiGe(110)", "family": "metallic compounds on silicon and germanium", "design": {"semiconductor": "SiGe", "face": "(110)", "contact": "PtGa2"}, "name": "PtGa₂ on SiGe(110)", "semiconductor": "SiGe", "semiconductor_face": "(110)", "contact": "PtGa2", "contact_structure": "fluorite type", "contact_space_group": "Fm-3m", "spin": "none, so any magnetic order is left out", "terminating_element": null, "segregated_element": null, "method": "Periodic cells of alternating semiconductor and contact, each with two interfaces and its own orientation of the contact, which takes the strain. The learned potential PET-MAD chose each cell's endings and arrangement. Our DFT code then relaxed all but the semiconductor's middle in r²SCAN (PAW, 480 eV). A barrier joins r²SCAN's Fermi level to the bulk's HSE06 band edges through the electrostatic potential in that middle, with spin–orbit coupling in the valence edge. It and the interface energy are means of the cell's two interfaces. The interface energy is against the bulk semiconductor and the strained contact, whose strain energy is the learned potential's, at the chemical potentials given, and against the pure element for any added atoms. A relaxation has settled once its forces are under 0.12 eV/Å and the next step promises under 0.03 eV, or once they are under 0.35 eV/Å and two steps have gained under 0.03 eV.", "check_against_measurements": {"summary": "This method failed its comparison with measurements on such contacts. Against published barriers of 12 compound contacts on Si and Ge, half of them sputtered nitrides and most with one reading, it was 0.30 eV off (root mean square). The difference between two contacts was 0.36 eV off, which is worse than the 0.26 eV of predicting none, and had the right sign in only 7 of 18 pairs that differ by 0.2 eV or more. Three of the nitrides, including the worst miss, had an amorphous layer at the interface, which the calculation lacks, but it fails without them too. SiGe and interface energies are unchecked. So these values are this method's, and aren't known to be a real contact's.", "properties": {}}, "notes": ["every interface is clean and at 0 K; the search lets the outer 3 to 4 Å of each crystal mix, which for a reactive metal can take up most or all of the contact, as that may be only 11 Å thick", "the search is short and can miss the lowest arrangement, and the barriers have no image lowering or band bending", "the k-mesh is shifted to leave out the zone's centre, so states at a band's very edge aren't sampled; a negative barrier means that the Fermi level lies in the band, and its size is rough", "VASP supplied the band edges' small steps from the k-mesh to the true extrema, and the spin–orbit shift", "SiGe is an ordered crystal, which stands for the alloy with equal parts"], "electron_barrier_eV": 0.82, "hole_barrier_eV": 0.21, "hse06_band_gap_eV": 1.03, "interface_energy_J_per_m2": 0.69, "values_are": "means over the cells", "cells_without_a_result": 0, "barrier_standard_error_eV": 0.1, "barrier_standard_error_is": "from the 0.14 eV by which such a contact's cells usually scatter", "chemical_potentials_against_the_elements_eV": {"Si": 0.01, "Ge": 0.01, "Pt": -0.95, "Ga": -0.47}, "cells": [{"contact_face": "(100)", "contact_strains_percent": [-0.9, -6.6], "area_angstrom2": 65.2, "formula": "Ga32Ge39Pt20Si39", "electron_barrier_eV": 0.88, "hole_barrier_eV": 0.16, "interface_energy_J_per_m2": 0.64, "k_mesh": [6, 2, 1], "largest_force_eV_per_angstrom": 0.054, "relaxation_settled": true, "thickest_mixed_layer_angstrom": 0.0, "contact_atoms": 52, "contact_atoms_over_3.6_angstrom_from_the_semiconductors": 28, "structure_from_the_learned_potential": {"lattice_angstrom": [[0.0, 5.545, 0.0], [-11.762, 0.0, 0.0], [0.962, -2.788, 39.276]], "species": ["Pt", "Pt", "Pt", "Pt", "Ga", "Ga", "Ga", "Ga", "Ga", "Ga", "Ga", "Ga", "Pt", "Pt", "Pt", "Pt", "Si", "Si", "Ge", "Ge", "Si", "Ge", "Ge", "Ge", "Si", "Si", "Ge", "Si", "Si", "Si", "Ge", "Ge", "Si", "Ge", "Si", "Si", "Si", "Ge", "Ge", "Ge", "Si", "Si", "Si", "Ge", "Ge", "Ge", "Si", "Si", "Si", "Ge", "Ge", "Ge", "Si", "Si", "Si", "Ge", "Ge", "Ge", "Si", "Si", "Si", "Ge", "Ge", "Ge", "Si", "Si", "Si", "Ge", "Ge", "Ge", "Si", "Si", "Si", "Ge", "Ge", "Ge", "Ge", "Si", "Ge", "Ge", "Si", "Si", "Si", "Ge", "Si", "Si", "Ge", "Ge", "Ge", "Si", "Ge", "Ge", "Si", "Si", "Pt", "Pt", "Pt", "Pt", "Ga", "Ga", "Ga", "Ga", "Ga", "Ga", "Ga", "Ga", "Pt", "Pt", "Pt", "Pt", "Ga", "Ga", "Ga", "Ga", "Ga", "Ga", "Ga", "Ga", "Pt", "Pt", "Pt", "Pt", "Ga", "Ga", "Ga", "Ga", "Ga", "Ga", "Ga", "Ga"], "cartesian_positions_angstrom": [[-6.298, 3.402, -16.504], [-0.445, 3.44, -16.477], [-3.208, 0.341, -16.51], [-9.103, 0.92, -16.456], [-4.732, 1.892, -15.184], [-10.657, 4.944, -15.087], [-10.655, 2.181, -14.898], [-4.756, 4.653, -14.904], [-1.825, 1.867, -14.958], [-7.645, 4.982, -14.933], [-7.69, 2.195, -14.648], [-1.86, 4.639, -14.615], [-9.287, 3.708, -13.349], [-6.004, 0.762, -13.34], [-3.45, 3.032, -13.317], [-0.226, 0.639, -13.309], [-10.55, 2.152, -12.089], [-1.528, 2.314, -12.047], [-4.526, 4.789, -11.982], [-7.344, 4.506, -11.989], [-5.748, 2.596, -11.86], [-0.031, 4.269, -11.778], [-9.845, 1.312, -9.9], [-1.901, 1.337, -9.851], [-7.766, 0.077, -9.879], [-3.956, 0.093, -9.797], [-5.852, 1.538, -9.705], [-11.752, 5.422, -9.689], [-9.776, 2.734, -7.926], [-1.97, 2.731, -7.882], [-7.86, 4.211, -7.9], [-3.895, 4.181, -7.871], [-5.888, 2.864, -7.777], [-11.754, 4.066, -7.767], [0.01, -0.004, -5.877], [-7.851, 0.0, -5.894], [-3.914, 0.004, -5.889], [-1.959, 1.382, -5.888], [-9.788, 1.395, -5.906], [-5.882, 1.391, -5.878], [-9.802, 2.772, -3.921], [-5.881, 2.772, -3.921], [-1.96, 2.772, -3.921], [0.0, 4.158, -3.921], [-7.841, 4.158, -3.921], [-3.921, 4.158, -3.921], [-7.841, 0.0, -1.96], [-3.921, 0.0, -1.96], [0.0, 0.0, -1.96], [-9.802, 1.386, -1.96], [-5.881, 1.386, -1.96], [-1.96, 1.386, -1.96], [-5.881, 2.772, 0.0], [-1.96, 2.772, 0.0], [-9.802, 2.772, 0.0], [-7.841, 4.158, 0.0], [-3.921, 4.158, 0.0], [0.0, 4.158, 0.0], [-3.921, 0.0, 1.96], [0.0, 0.0, 1.96], [-7.841, 0.0, 1.96], [-5.881, 1.386, 1.96], [-1.96, 1.386, 1.96], [-9.802, 1.386, 1.96], [-1.96, 2.772, 3.921], [-9.802, 2.772, 3.921], [-5.881, 2.772, 3.921], [-3.921, 4.158, 3.921], [0.0, 4.158, 3.921], [-7.841, 4.158, 3.921], [0.001, 0.004, 5.886], [-7.836, -0.004, 5.875], [-3.936, 0.001, 5.891], [-1.967, 1.391, 5.878], [-9.806, 1.381, 5.887], [-5.874, 1.395, 5.907], [-7.844, 4.066, 7.766], [-1.978, 2.86, 7.779], [-11.749, 4.18, 7.867], [-3.949, 4.208, 7.894], [-9.823, 2.733, 7.877], [-5.866, 2.735, 7.924], [-7.844, 5.42, 9.689], [-1.944, 1.526, 9.704], [-0.047, 0.082, 9.796], [-3.862, 0.068, 9.874], [-9.756, 1.334, 9.841], [-5.937, 1.31, 9.894], [-7.891, 4.268, 11.78], [-1.848, 2.567, 11.869], [-3.456, 4.476, 11.976], [-0.62, 4.776, 11.982], [-9.397, 2.314, 12.036], [-6.646, 2.143, 12.086], [-2.107, 0.718, 13.336], [-8.078, 0.652, 13.307], [-5.424, 3.726, 13.334], [-11.339, 2.998, 13.303], [-3.844, 2.139, 14.526], [-9.768, 4.662, 14.492], [-3.735, 4.909, 14.936], [-0.901, 4.571, 14.961], [-9.663, 1.911, 14.957], [-6.798, 2.241, 14.951], [-0.802, 1.807, 15.18], [-6.724, 5.009, 15.092], [-5.157, 0.937, 16.43], [-11.007, 0.295, 16.467], [-2.472, 3.185, 16.476], [-8.375, 3.636, 16.447], [-9.723, 2.011, 17.884], [-6.74, 5.004, 18.016], [-3.77, 1.987, 18.275], [-0.887, 4.565, 17.989], [-6.79, 2.227, 17.957], [-3.868, 4.79, 17.878], [-0.838, 1.792, 18.044], [-9.62, 4.809, 18.305], [-11.126, 3.281, 19.617], [-8.22, 0.888, 19.638], [-5.291, 3.506, 19.598], [-2.348, 0.37, 19.613], [-9.71, 4.886, 21.157], [-6.726, 2.173, 21.28], [-3.78, 4.667, 21.308], [-0.873, 1.85, 21.05], [-6.772, 4.934, 21.082], [-3.835, 1.912, 21.114], [-0.838, 4.634, 21.254], [-9.657, 2.119, 21.362]]}, "structure_relaxed_in_r2scan": {"lattice_angstrom": [[0.0, 5.545, 0.0], [-11.762, 0.0, 0.0], [0.995, -2.777, 39.301]], "species": ["Pt", "Pt", "Pt", "Pt", "Ga", "Ga", "Ga", "Ga", "Ga", "Ga", "Ga", "Ga", "Pt", "Pt", "Pt", "Pt", "Si", "Si", "Ge", "Ge", "Si", "Ge", "Ge", "Ge", "Si", "Si", "Ge", "Si", "Si", "Si", "Ge", "Ge", "Si", "Ge", "Si", "Si", "Si", "Ge", "Ge", "Ge", "Si", "Si", "Si", "Ge", "Ge", "Ge", "Si", "Si", "Si", "Ge", "Ge", "Ge", "Si", "Si", "Si", "Ge", "Ge", "Ge", "Si", "Si", "Si", "Ge", "Ge", "Ge", "Si", "Si", "Si", "Ge", "Ge", "Ge", "Si", "Si", "Si", "Ge", "Ge", "Ge", "Ge", "Si", "Ge", "Ge", "Si", "Si", "Si", "Ge", "Si", "Si", "Ge", "Ge", "Ge", "Si", "Ge", "Ge", "Si", "Si", "Pt", "Pt", "Pt", "Pt", "Ga", "Ga", "Ga", "Ga", "Ga", "Ga", "Ga", "Ga", "Pt", "Pt", "Pt", "Pt", "Ga", "Ga", "Ga", "Ga", "Ga", "Ga", "Ga", "Ga", "Pt", "Pt", "Pt", "Pt", "Ga", "Ga", "Ga", "Ga", "Ga", "Ga", "Ga", "Ga"], "cartesian_positions_angstrom": [[-6.303, 3.498, -16.535], [-0.432, 3.337, -16.512], [-3.278, 0.398, -16.49], [-9.155, 0.855, -16.443], [-4.773, 1.984, -15.129], [-10.686, 4.852, -15.036], [-10.652, 2.138, -14.851], [-4.76, 4.685, -14.852], [-1.841, 1.861, -14.918], [-7.66, 4.98, -14.875], [-7.68, 2.188, -14.698], [-1.827, 4.634, -14.68], [-9.256, 3.64, -13.318], [-6.032, 0.774, -13.345], [-3.408, 3.088, -13.297], [-0.241, 0.632, -13.322], [-10.598, 2.142, -12.032], [-1.506, 2.305, -12.047], [-4.581, 4.8, -11.934], [-7.325, 4.509, -11.979], [-5.718, 2.582, -11.856], [0.004, 4.291, -11.769], [-9.845, 1.314, -9.864], [-1.883, 1.343, -9.837], [-7.76, 0.073, -9.851], [-3.951, 0.099, -9.763], [-5.854, 1.533, -9.691], [-11.745, 5.424, -9.66], [-9.778, 2.744, -7.899], [-1.964, 2.733, -7.866], [-7.858, 4.209, -7.885], [-3.893, 4.174, -7.857], [-5.886, 2.866, -7.765], [-11.757, 4.071, -7.751], [0.012, -0.001, -5.866], [-7.845, 0.003, -5.887], [-3.91, 0.005, -5.885], [-1.96, 1.379, -5.882], [-9.785, 1.391, -5.899], [-5.88, 1.392, -5.874], [-9.802, 2.772, -3.921], [-5.881, 2.772, -3.921], [-1.96, 2.772, -3.921], [0.0, 4.158, -3.921], [-7.841, 4.158, -3.921], [-3.921, 4.158, -3.921], [-7.841, 0.0, -1.96], [-3.921, 0.0, -1.96], [0.0, 0.0, -1.96], [-9.802, 1.386, -1.96], [-5.881, 1.386, -1.96], [-1.96, 1.386, -1.96], [-5.881, 2.772, 0.0], [-1.96, 2.772, 0.0], [-9.802, 2.772, 0.0], [-7.841, 4.158, 0.0], [-3.921, 4.158, 0.0], [0.0, 4.158, 0.0], [-3.921, 0.0, 1.96], [0.0, 0.0, 1.96], [-7.841, 0.0, 1.96], [-5.881, 1.386, 1.96], [-1.96, 1.386, 1.96], [-9.802, 1.386, 1.96], [-1.96, 2.772, 3.921], [-9.802, 2.772, 3.921], [-5.881, 2.772, 3.921], [-3.921, 4.158, 3.921], [0.0, 4.158, 3.921], [-7.841, 4.158, 3.921], [0.003, 0.004, 5.885], [-7.834, -0.001, 5.865], [-3.93, 0.002, 5.887], [-1.966, 1.392, 5.875], [-9.807, 1.377, 5.88], [-5.87, 1.391, 5.9], [-7.844, 4.074, 7.752], [-1.977, 2.856, 7.774], [-11.748, 4.17, 7.856], [-3.947, 4.204, 7.882], [-9.815, 2.736, 7.858], [-5.867, 2.743, 7.901], [-7.84, 5.436, 9.656], [-1.948, 1.517, 9.699], [-0.046, 0.082, 9.771], [-3.86, 0.064, 9.847], [-9.747, 1.343, 9.821], [-5.936, 1.324, 9.874], [-7.877, 4.319, 11.768], [-1.829, 2.542, 11.875], [-3.424, 4.477, 11.965], [-0.677, 4.78, 11.949], [-9.369, 2.325, 12.013], [-6.692, 2.172, 12.041], [-2.141, 0.719, 13.365], [-8.106, 0.678, 13.317], [-5.364, 3.664, 13.321], [-11.277, 3.058, 13.281], [-3.822, 2.127, 14.596], [-9.724, 4.674, 14.54], [-3.722, 4.894, 14.925], [-0.889, 4.6, 14.919], [-9.647, 1.944, 14.94], [-6.798, 2.22, 14.918], [-0.792, 1.871, 15.117], [-6.737, 4.946, 15.01], [-5.234, 0.88, 16.427], [-11.047, 0.346, 16.454], [-2.415, 3.226, 16.504], [-8.34, 3.613, 16.478], [-9.738, 2.004, 17.87], [-6.776, 4.984, 18.056], [-3.789, 2.011, 18.248], [-0.838, 4.588, 18.053], [-6.76, 2.217, 18.024], [-3.876, 4.802, 17.846], [-0.875, 1.816, 18.078], [-9.648, 4.786, 18.3], [-11.115, 3.204, 19.646], [-8.263, 0.898, 19.644], [-5.259, 3.585, 19.618], [-2.393, 0.357, 19.617], [-9.69, 4.823, 21.13], [-6.726, 2.196, 21.236], [-3.791, 4.716, 21.371], [-0.902, 1.827, 21.127], [-6.783, 4.965, 21.144], [-3.813, 1.98, 21.088], [-0.84, 4.614, 21.232], [-9.658, 2.083, 21.415]]}}, {"contact_face": "(100)", "contact_strains_percent": [4.5, -1.5], "area_angstrom2": 108.7, "formula": "Ga47Ge65Pt30Si66", "electron_barrier_eV": 0.76, "hole_barrier_eV": 0.27, "interface_energy_J_per_m2": 0.74, "rough_electron_barriers_at_the_semiconductors_upper_and_lower_faces_from_the_field_in_its_middle_eV": [0.87, 0.66], "k_mesh": [4, 2, 1], "largest_force_eV_per_angstrom": 0.088, "relaxation_settled": true, "thickest_mixed_layer_angstrom": 1.0, "contact_atoms": 77, "contact_atoms_over_3.6_angstrom_from_the_semiconductors": 40, "structure_from_the_learned_potential": {"lattice_angstrom": [[-7.841, 5.545, 0.0], [-3.921, -11.089, 0.0], [1.948, 1.777, 37.754]], "species": ["Pt", "Pt", "Pt", "Pt", "Pt", "Pt", "Ga", "Ga", "Ga", "Ga", "Ga", "Ga", "Ga", "Ga", "Ga", "Ga", "Ga", "Ga", "Pt", "Pt", "Pt", "Pt", "Pt", "Pt", "Si", "Si", "Si", "Si", "Ge", "Ge", "Si", "Ge", "Si", "Ge", "Ge", "Si", "Si", "Ge", "Si", "Ge", "Ge", "Si", "Ge", "Si", "Si", "Ge", "Si", "Si", "Ge", "Si", "Ge", "Ge", "Si", "Ge", "Si", "Si", "Si", "Si", "Si", "Ge", "Ge", "Ge", "Ge", "Ge", "Si", "Si", "Si", "Si", "Si", "Ge", "Ge", "Ge", "Ge", "Ge", "Si", "Si", "Si", "Si", "Si", "Ge", "Ge", "Ge", "Ge", "Ge", "Si", "Si", "Si", "Si", "Si", "Ge", "Ge", "Ge", "Ge", "Ge", "Si", "Si", "Si", "Si", "Si", "Ge", "Ge", "Ge", "Ge", "Ge", "Si", "Si", "Si", "Si", "Si", "Ge", "Ge", "Ge", "Ge", "Ge", "Si", "Si", "Si", "Si", "Si", "Ge", "Ge", "Ge", "Ge", "Ge", "Ge", "Si", "Ge", "Ge", "Ge", "Si", "Si", "Ge", "Si", "Si", "Si", "Si", "Ge", "Si", "Si", "Ge", "Ge", "Ge", "Ge", "Si", "Ge", "Ge", "Si", "Si", "Si", "Ge", "Ge", "Si", "Si", "Pt", "Pt", "Pt", "Pt", "Pt", "Ge", "Ge", "Pt", "Ga", "Ga", "Ga", "Ga", "Ga", "Ga", "Ga", "Ga", "Ga", "Ga", "Ga", "Pt", "Pt", "Pt", "Pt", "Pt", "Pt", "Ga", "Ga", "Ga", "Ga", "Ga", "Ga", "Ga", "Ga", "Ga", "Ga", "Ga", "Ga", "Pt", "Pt", "Pt", "Pt", "Pt", "Pt", "Ga", "Ga", "Ga", "Ga", "Ga", "Ga", "Ga", "Ga", "Ga", "Ga", "Ga", "Ga"], "cartesian_positions_angstrom": [[-6.918, -2.02, -16.096], [-8.854, 1.811, -15.968], [-4.945, -5.781, -15.939], [-10.846, -3.962, -15.858], [-2.951, -0.096, -15.835], [-8.829, -7.63, -15.675], [-4.978, -1.114, -14.684], [-2.945, -4.781, -14.668], [-8.824, -2.916, -14.658], [-7.873, -0.122, -14.586], [-5.955, -3.877, -14.563], [-1.05, 0.717, -14.454], [-3.963, -7.568, -14.43], [-7.085, 2.748, -14.342], [-6.762, -6.659, -14.313], [-1.959, -1.982, -14.335], [-9.896, -5.765, -14.174], [-3.704, 1.745, -14.066], [-5.886, 0.806, -13.21], [-4.031, -2.956, -13.066], [-7.894, -4.674, -13.043], [-9.728, -1.122, -13.02], [-5.761, -8.345, -12.407], [-7.813, 4.321, -12.326], [-3.946, -9.915, -12.262], [-9.682, -3.34, -11.991], [-3.005, -4.789, -12.055], [-6.263, -3.164, -11.944], [-7.452, -0.95, -11.896], [-4.702, -0.906, -11.867], [-5.974, 2.813, -11.807], [-7.813, -6.936, -11.763], [-3.882, -7.075, -11.637], [-2.099, -2.194, -11.452], [-5.868, -9.626, -10.094], [-7.829, 5.435, -10.061], [-3.946, 0.09, -9.831], [-5.922, -4.203, -9.785], [-3.946, -5.586, -9.794], [-9.755, -4.252, -9.75], [-1.906, -4.201, -9.788], [-7.815, -5.651, -9.728], [-5.858, 1.57, -9.716], [-7.725, 0.081, -9.751], [-5.867, -8.384, -7.954], [-7.866, 4.184, -7.927], [-9.795, -2.792, -7.86], [-5.87, -2.774, -7.864], [-3.928, -1.353, -7.886], [-1.982, -2.759, -7.857], [-7.831, -1.394, -7.853], [-3.925, -6.97, -7.816], [-5.888, 2.843, -7.753], [-7.797, -6.974, -7.765], [-3.92, 0.003, -5.892], [-7.816, -5.536, -5.863], [-0.01, -0.004, -5.921], [-3.92, -5.55, -5.88], [-7.849, -0.007, -5.885], [-5.862, -4.145, -5.883], [-5.893, 1.381, -5.861], [-1.962, -4.153, -5.887], [-1.953, 1.39, -5.918], [-9.793, -4.165, -5.885], [-5.881, -8.317, -3.921], [-5.881, -2.772, -3.921], [-9.802, -2.772, -3.921], [-1.96, -2.772, -3.921], [-5.881, 2.772, -3.921], [-3.921, -1.386, -3.921], [-7.841, -6.931, -3.921], [-7.841, 4.158, -3.921], [-3.921, -6.931, -3.921], [-7.841, -1.386, -3.921], [-3.921, -5.545, -1.96], [-3.921, 0.0, -1.96], [-7.841, 0.0, -1.96], [-11.762, -5.545, -1.96], [-7.841, -5.545, -1.96], [-1.96, 1.386, -1.96], [-5.881, -4.158, -1.96], [-9.802, -4.158, -1.96], [-1.96, -4.158, -1.96], [-5.881, 1.386, -1.96], [-1.96, -2.772, 0.0], [-5.881, -8.317, 0.0], [-5.881, 2.772, 0.0], [-9.802, -2.772, 0.0], [-5.881, -2.772, 0.0], [-3.921, -6.931, 0.0], [-3.921, -1.386, 0.0], [-7.841, -1.386, 0.0], [-7.841, 4.158, 0.0], [-7.841, -6.931, 0.0], [-11.762, -5.545, 1.96], [-3.921, -5.545, 1.96], [-7.841, -5.545, 1.96], [-7.841, 0.0, 1.96], [-3.921, 0.0, 1.96], [-1.96, -4.158, 1.96], [-1.96, 1.386, 1.96], [-5.881, 1.386, 1.96], [-9.802, -4.158, 1.96], [-5.881, -4.158, 1.96], [-9.802, -2.772, 3.921], [-1.96, -2.772, 3.921], [-5.881, -2.772, 3.921], [-5.881, 2.772, 3.921], [-5.881, -8.317, 3.921], [-7.841, 4.158, 3.921], [-3.921, -6.931, 3.921], [-7.841, -6.931, 3.921], [-7.841, -1.386, 3.921], [-3.921, -1.386, 3.921], [-7.827, 0.012, 5.861], [-0.022, -0.023, 5.897], [-3.92, 0.006, 5.872], [-7.848, -5.547, 5.887], [-3.926, -5.549, 5.917], [-9.826, -4.175, 5.862], [-1.961, -4.156, 5.901], [-5.876, -4.163, 5.894], [-5.873, 1.405, 5.897], [-1.959, 1.396, 5.891], [-7.825, -1.444, 7.753], [-9.838, -2.721, 7.755], [-3.926, -1.393, 7.82], [-7.84, -6.92, 7.867], [-7.867, 4.147, 7.886], [-5.865, -8.295, 7.857], [-5.892, 2.784, 7.882], [-3.937, -6.877, 7.932], [-1.988, -2.807, 7.905], [-5.856, -2.82, 7.892], [-3.923, 0.06, 9.725], [-7.87, -0.092, 9.696], [-9.816, -4.036, 9.709], [-7.855, -5.409, 9.741], [-11.716, -5.498, 9.814], [-1.955, 1.396, 9.803], [-5.953, 1.349, 9.806], [-1.992, -4.274, 9.819], [-5.801, -4.151, 9.918], [-3.933, -5.738, 10.118], [-3.833, -1.316, 11.634], [-7.907, -1.361, 11.718], [-9.918, -2.818, 11.806], [-5.912, -8.352, 11.818], [-5.838, -2.616, 11.89], [-7.449, 4.481, 11.928], [-8.114, -6.286, 11.936], [-6.28, 2.292, 12.014], [-1.734, -3.442, 12.072], [-4.041, -6.983, 12.235], [-4.051, 2.504, 13.0], [-1.884, -1.245, 13.088], [-9.856, -4.873, 13.146], [-7.803, 0.695, 13.164], [-6.063, -5.706, 13.2], [-3.507, -4.657, 13.232], [-5.618, -3.468, 14.066], [-3.119, -8.453, 14.437], [-2.966, 0.685, 14.472], [-7.885, 5.313, 14.579], [-8.092, -3.843, 14.555], [-5.86, 1.557, 14.602], [-9.614, -0.355, 14.588], [-6.835, -1.226, 14.662], [-5.975, -7.835, 14.598], [-8.965, -6.748, 14.658], [-3.764, -1.87, 14.645], [-8.734, 2.523, 14.693], [-6.86, -5.742, 15.801], [-3.076, -3.986, 15.828], [-4.907, -9.486, 16.057], [-4.935, -0.23, 16.133], [-8.963, -2.118, 16.148], [-6.875, 3.433, 16.146], [-8.752, -6.666, 17.436], [-2.948, 0.702, 17.432], [-8.982, 2.493, 17.404], [-6.927, -1.215, 17.489], [-4.981, -4.856, 17.304], [-10.866, -3.044, 17.519], [-3.952, -2.18, 17.521], [-9.964, -0.179, 17.51], [-7.847, -4.009, 17.5], [-5.958, -7.577, 17.49], [-7.857, 5.312, 17.543], [-5.919, 1.588, 17.59], [-7.959, 0.675, 18.896], [-5.922, -3.091, 18.958], [-4.042, -6.679, 18.944], [-9.789, -4.893, 18.991], [-3.95, 2.556, 18.939], [-2.003, -1.179, 18.905], [-5.995, 1.671, 20.314], [-3.935, -2.152, 20.313], [-9.85, -0.319, 20.355], [-7.825, -4.008, 20.458], [-5.952, -7.61, 20.442], [-7.943, 5.386, 20.335], [-5.019, -4.91, 20.52], [-10.831, -3.008, 20.396], [-8.763, -6.701, 20.504], [-2.906, 0.713, 20.362], [-8.868, 2.532, 20.387], [-7.009, -1.212, 20.357]]}, "structure_relaxed_in_r2scan": {"lattice_angstrom": [[-7.841, 5.545, 0.0], [-3.921, -11.089, 0.0], [1.988, 1.772, 37.715]], "species": ["Pt", "Pt", "Pt", "Pt", "Pt", "Pt", "Ga", "Ga", "Ga", "Ga", "Ga", "Ga", "Ga", "Ga", "Ga", "Ga", "Ga", "Ga", "Pt", "Pt", "Pt", "Pt", "Pt", "Pt", "Si", "Si", "Si", "Si", "Ge", "Ge", "Si", "Ge", "Si", "Ge", "Ge", "Si", "Si", "Ge", "Si", "Ge", "Ge", "Si", "Ge", "Si", "Si", "Ge", "Si", "Si", "Ge", "Si", "Ge", "Ge", "Si", "Ge", "Si", "Si", "Si", "Si", "Si", "Ge", "Ge", "Ge", "Ge", "Ge", "Si", "Si", "Si", "Si", "Si", "Ge", "Ge", "Ge", "Ge", "Ge", "Si", "Si", "Si", "Si", "Si", "Ge", "Ge", "Ge", "Ge", "Ge", "Si", "Si", "Si", "Si", "Si", "Ge", "Ge", "Ge", "Ge", "Ge", "Si", "Si", "Si", "Si", "Si", "Ge", "Ge", "Ge", "Ge", "Ge", "Si", "Si", "Si", "Si", "Si", "Ge", "Ge", "Ge", "Ge", "Ge", "Si", "Si", "Si", "Si", "Si", "Ge", "Ge", "Ge", "Ge", "Ge", "Ge", "Si", "Ge", "Ge", "Ge", "Si", "Si", "Ge", "Si", "Si", "Si", "Si", "Ge", "Si", "Si", "Ge", "Ge", "Ge", "Ge", "Si", "Ge", "Ge", "Si", "Si", "Si", "Ge", "Ge", "Si", "Si", "Pt", "Pt", "Pt", "Pt", "Pt", "Ge", "Ge", "Pt", "Ga", "Ga", "Ga", "Ga", "Ga", "Ga", "Ga", "Ga", "Ga", "Ga", "Ga", "Pt", "Pt", "Pt", "Pt", "Pt", "Pt", "Ga", "Ga", "Ga", "Ga", "Ga", "Ga", "Ga", "Ga", "Ga", "Ga", "Ga", "Ga", "Pt", "Pt", "Pt", "Pt", "Pt", "Pt", "Ga", "Ga", "Ga", "Ga", "Ga", "Ga", "Ga", "Ga", "Ga", "Ga", "Ga", "Ga"], "cartesian_positions_angstrom": [[-6.946, -2.006, -16.054], [-8.863, 1.808, -15.953], [-4.962, -5.771, -15.932], [-10.9, -3.949, -15.864], [-2.979, -0.109, -15.803], [-8.83, -7.583, -15.684], [-4.975, -1.139, -14.641], [-2.966, -4.769, -14.615], [-8.886, -2.904, -14.644], [-7.919, -0.118, -14.509], [-5.925, -3.881, -14.523], [-1.099, 0.756, -14.412], [-4.035, -7.556, -14.4], [-7.07, 2.742, -14.324], [-6.778, -6.679, -14.305], [-1.9, -1.965, -14.277], [-9.958, -5.759, -14.178], [-3.744, 1.768, -14.042], [-5.91, 0.794, -13.214], [-4.017, -2.969, -13.028], [-7.9, -4.686, -13.107], [-9.796, -1.141, -13.016], [-5.786, -8.325, -12.407], [-7.783, 4.322, -12.32], [-3.986, -9.917, -12.255], [-9.704, -3.374, -12.006], [-2.929, -4.764, -12.002], [-6.274, -3.172, -11.961], [-7.468, -0.979, -11.91], [-4.709, -0.902, -11.855], [-5.966, 2.796, -11.807], [-7.826, -6.934, -11.741], [-3.892, -7.11, -11.603], [-2.077, -2.186, -11.412], [-5.854, -9.612, -10.087], [-7.8, 5.443, -10.042], [-3.909, 0.084, -9.814], [-5.931, -4.185, -9.781], [-3.968, -5.569, -9.796], [-9.739, -4.24, -9.745], [-1.879, -4.213, -9.756], [-7.812, -5.651, -9.71], [-5.84, 1.558, -9.727], [-7.707, 0.051, -9.75], [-5.858, -8.372, -7.948], [-7.857, 4.182, -7.923], [-9.784, -2.78, -7.858], [-5.868, -2.766, -7.856], [-3.915, -1.359, -7.882], [-1.97, -2.761, -7.83], [-7.821, -1.393, -7.845], [-3.913, -6.96, -7.816], [-5.88, 2.834, -7.756], [-7.794, -6.974, -7.758], [-3.915, 0.003, -5.892], [-7.813, -5.533, -5.86], [-0.002, 0.002, -5.918], [-3.919, -5.545, -5.874], [-7.841, -0.006, -5.882], [-5.862, -4.144, -5.883], [-5.889, 1.38, -5.861], [-1.956, -4.163, -5.877], [-1.95, 1.389, -5.919], [-9.791, -4.161, -5.888], [-5.881, -8.317, -3.921], [-5.881, -2.772, -3.921], [-9.802, -2.772, -3.921], [-1.96, -2.772, -3.921], [-5.881, 2.772, -3.921], [-3.921, -1.386, -3.921], [-7.841, -6.931, -3.921], [-7.841, 4.158, -3.921], [-3.921, -6.931, -3.921], [-7.841, -1.386, -3.921], [-3.921, -5.545, -1.96], [-3.921, 0.0, -1.96], [-7.841, 0.0, -1.96], [-11.762, -5.545, -1.96], [-7.841, -5.545, -1.96], [-1.96, 1.386, -1.96], [-5.881, -4.158, -1.96], [-9.802, -4.158, -1.96], [-1.96, -4.158, -1.96], [-5.881, 1.386, -1.96], [-1.96, -2.772, 0.0], [-5.881, -8.317, 0.0], [-5.881, 2.772, 0.0], [-9.802, -2.772, 0.0], [-5.881, -2.772, 0.0], [-3.921, -6.931, 0.0], [-3.921, -1.386, 0.0], [-7.841, -1.386, 0.0], [-7.841, 4.158, 0.0], [-7.841, -6.931, 0.0], [-11.762, -5.545, 1.96], [-3.921, -5.545, 1.96], [-7.841, -5.545, 1.96], [-7.841, 0.0, 1.96], [-3.921, 0.0, 1.96], [-1.96, -4.158, 1.96], [-1.96, 1.386, 1.96], [-5.881, 1.386, 1.96], [-9.802, -4.158, 1.96], [-5.881, -4.158, 1.96], [-9.802, -2.772, 3.921], [-1.96, -2.772, 3.921], [-5.881, -2.772, 3.921], [-5.881, 2.772, 3.921], [-5.881, -8.317, 3.921], [-7.841, 4.158, 3.921], [-3.921, -6.931, 3.921], [-7.841, -6.931, 3.921], [-7.841, -1.386, 3.921], [-3.921, -1.386, 3.921], [-7.825, 0.007, 5.863], [-0.013, -0.021, 5.894], [-3.918, 0.013, 5.869], [-7.842, -5.548, 5.887], [-3.921, -5.546, 5.912], [-9.818, -4.177, 5.862], [-1.959, -4.16, 5.894], [-5.872, -4.165, 5.891], [-5.874, 1.403, 5.895], [-1.955, 1.39, 5.886], [-7.819, -1.446, 7.757], [-9.83, -2.728, 7.76], [-3.923, -1.389, 7.809], [-7.838, -6.93, 7.857], [-7.86, 4.136, 7.873], [-5.857, -8.294, 7.843], [-5.885, 2.776, 7.882], [-3.928, -6.882, 7.925], [-1.987, -2.8, 7.883], [-5.848, -2.812, 7.884], [-3.912, 0.061, 9.725], [-7.876, -0.072, 9.676], [-9.806, -4.049, 9.716], [-7.848, -5.429, 9.726], [-11.697, -5.527, 9.8], [-1.926, 1.381, 9.784], [-5.946, 1.352, 9.822], [-2.007, -4.264, 9.801], [-5.799, -4.167, 9.908], [-3.933, -5.748, 10.1], [-3.805, -1.43, 11.56], [-7.931, -1.336, 11.704], [-9.924, -2.808, 11.794], [-5.907, -8.349, 11.766], [-5.871, -2.629, 11.858], [-7.427, 4.473, 11.935], [-8.097, -6.249, 11.946], [-6.293, 2.282, 12.038], [-1.778, -3.422, 12.051], [-4.046, -6.998, 12.242], [-4.04, 2.544, 13.006], [-1.882, -1.217, 13.093], [-9.888, -4.862, 13.169], [-7.82, 0.719, 13.193], [-6.054, -5.648, 13.194], [-3.527, -4.63, 13.239], [-5.66, -3.398, 14.079], [-3.116, -8.475, 14.42], [-2.975, 0.713, 14.448], [-7.92, 5.35, 14.563], [-8.103, -3.847, 14.558], [-5.838, 1.544, 14.591], [-9.698, -0.385, 14.565], [-6.885, -1.184, 14.62], [-5.862, -7.813, 14.515], [-8.964, -6.773, 14.647], [-3.761, -1.85, 14.612], [-8.74, 2.535, 14.695], [-6.869, -5.778, 15.78], [-3.077, -3.953, 15.838], [-4.938, -9.48, 16.072], [-4.951, -0.28, 16.137], [-8.966, -2.118, 16.149], [-6.873, 3.448, 16.142], [-8.757, -6.668, 17.428], [-2.972, 0.694, 17.425], [-8.982, 2.496, 17.396], [-6.941, -1.235, 17.474], [-4.997, -4.853, 17.289], [-10.872, -3.059, 17.489], [-3.937, -2.193, 17.537], [-9.98, -0.165, 17.48], [-7.827, -4.011, 17.476], [-5.99, -7.568, 17.48], [-7.862, 5.316, 17.53], [-5.927, 1.588, 17.563], [-7.96, 0.673, 18.864], [-5.915, -3.097, 18.968], [-4.044, -6.706, 18.907], [-9.791, -4.885, 18.966], [-3.964, 2.541, 18.95], [-1.992, -1.176, 18.911], [-6.0, 1.647, 20.306], [-3.938, -2.142, 20.308], [-9.85, -0.315, 20.324], [-7.839, -4.01, 20.427], [-5.95, -7.619, 20.421], [-7.928, 5.373, 20.328], [-4.99, -4.931, 20.485], [-10.84, -3.0, 20.4], [-8.732, -6.689, 20.496], [-2.89, 0.718, 20.38], [-8.858, 2.528, 20.384], [-6.99, -1.209, 20.348]]}}], "notes_on_the_results": {"notes": ["the chemical potentials given are in the middle of the range that the two crystals allow; the search could add or remove atoms at those, as if from a reservoir, and the interface energy includes what that gained; had the two crystals been their only source, with pure elements left over, the same cells would give about 1.2 J/m², or less if those elements reacted in turn"]}, "run_times": ["structure search with the learned potential PET-MAD, 4 runs (88 to 208 atoms): 476 to 1,080 s each on 16 vCPUs (AMD EPYC).", "r²SCAN relaxation in our DFT code (130 atoms): 175 s on 16 vCPUs (AMD EPYC).", "r²SCAN single point in our DFT code (130 atoms): 387 s on 16 vCPUs (AMD EPYC).", "r²SCAN relaxation in our DFT code (208 atoms): 200 s on 60 vCPUs (AMD EPYC).", "r²SCAN single point in our DFT code (208 atoms): 167 s on 60 vCPUs (AMD EPYC)."]}